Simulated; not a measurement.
{"formula": "SmTe", "space_group": "Fm-3m", "property": "relaxed structure and ground state", "method": {"name": "RPBE", "program": "dft", "in_general": "The crystal is relaxed with density functional theory in a plane-wave PAW code, using RPBE, a GGA functional, with spin. DFT starts from a learned potential's guess (PET-MAD or PET-OMat) where that lies near the starting structure, and from the starting structure too where the guess goes far. A few collinear magnetic orders are tried wherever a moment survives, and the relaxation keeps the starting symmetry unless such an order lowers it. All this is at 0 K, for perfectly ordered crystals, without zero-point energy, spin–orbit coupling, a Hubbard U or long-range dispersion forces.", "caveats": ["The formation energy may be measured from another state of elemental Sm than the real one, which is trivalent (Temmerman et al., arXiv:cond-mat/0610263). With 4f in the valence, our tests mostly made that metal partly or wholly divalent.", "Sm's 4f electrons are in the valence, without spin–orbit coupling or multiplets, so its moment is a spin moment alone. The real Sm²⁺ ion has no moment in its ground state, since its orbital moment cancels its spin. So the magnetic order here isn't real, though in our tests with r²SCAN+U it moved the gap by 0.5 eV.", "The ground state's runs didn't search the filling of the open d or f shell, so a state of lower energy, perhaps with a gap, may have been missed.", "Its ground states have the 4f electrons of Sm in the valence, without multiplets, so a moment is a spin moment alone. The real Sm²⁺ ion has no moment in its ground state, since its orbital moment cancels its spin. So the magnetic order here isn't real, though in our tests with r²SCAN+U it moved the gap by 0.5 eV."]}, "notes": ["Sm's 4f electrons are in the valence, without spin–orbit coupling or multiplets, so its moment is a spin moment alone. The real Sm²⁺ ion has no moment in its ground state, since its orbital moment cancels its spin. So the magnetic order here isn't real, though in our tests with r²SCAN+U it moved the gap by 0.5 eV.", "The formation energy may be measured from another state of elemental Sm than the real one, which is trivalent (Temmerman et al., arXiv:cond-mat/0610263). With 4f in the valence, our tests mostly made that metal partly or wholly divalent."], "values": {"volume_Å3_per_atom": 36.18, "density_g_per_cm3": 6.38, "formation_energy_eV_per_atom": -1.644, "band_gap_eV": 0.0, "magnetic_order": "ferromagnetic", "net_spin_moment_μB_per_formula_unit": 5.99, "largest_atomic_spin_moment_μB": 5.82}, "structure": {"cell": {"a": 6.615}, "sites": [["Sm", "4a", 0, 0, 0], ["Te", "4b", 0.5, 0.5, 0.5]], "relaxed_in": "RPBE", "starting_structure": "a measured one from the Crystallography Open Database", "before_relaxation": {"space_group": "Fm-3m", "cell": {"a": 6.58}, "sites": [["Sm", "4a", 0, 0, 0], ["Te", "4b", 0.5, 0.5, 0.5]]}}, "measured": ["Measured at an unlisted temperature: a = 6.580 Å (Miller et al., Proceedings of the Conference of Rare Earth Research, 2nd, Colorado, page 233, 1962; COD 1541234). The relaxed volume is 1.6% larger."], "notes_on_the_results": {"notes": ["Relaxed SmTe: space group Fm-3m, 2 atoms in the primitive cell, 36.18 Å³ per atom, 6.38 g/cm³", "Neighbours: Sm has 6 Te at 3.31 Å [SmTe₆ octahedron]. Te has 6 Sm at 3.31 Å.", "DFT ends in this structure both from the starting structure and from a learned potential's guess.", "Formation energy: −1.644 eV per atom, from rhombohedral Sm (space group R-3m, ferromagnetic in RPBE) and trigonal Te (space group P3_121).", "Magnetism: ferromagnetic, with a net moment of 5.99 μB per formula unit (μ₀M = 0.965 T). The pairs that Te bridges at over 140° are Sm–Te–Sm at 6.61 Å (180°). The moments within atomic spheres, whose radii are about 0.4 of each atom's shortest bond and so grow with it, are Sm 5.82, Te −0.07 μB.", "This is the lowest state found from 13 collinear starts. On the structure relaxed from parallel spins, rougher runs with fewer k-points give the states these energies in meV per Sm, by the share of Sm–Sm pairs that are opposed: parallel, 0; 1/4 at 4.68 Å and half at 6.61 Å, +16.2; half at 4.68 Å and all at 6.61 Å, +32; 2/3 at 4.68 Å and 1/3 at 6.61 Å, +36. With each relaxed and with the full k-points, the best other state of short period lies 31 meV per Sm higher. An order that turns over less often, as with two layers up and two down, or unevenly, as with one spin in four, lies closer to parallel spins, at +15.5 meV per Sm with the full k-points, but isn't counted as the best other state. The list leaves out further states, from +42 up.", "Band gap (RPBE): none, so it is a metal. The density of states at the Fermi level, averaged over about 0.1 eV, is 3.76 per eV per atom. Its spin polarisation is 98%, in favour of the majority spin. It isn't a half-metal: the minority spin has a gap of 1.74 eV, but the Fermi level lies 0.08 eV above it."]}, "run_times": {"this_calculation": ["The learned potential PET-OMat, first guess at the structure, which DFT may not use (2 atoms): 9 s on 4 vCPUs (AMD EPYC).", "RPBE single point, 18 runs (spin-polarised): from 1 s (2 atoms, 6×6×6 k-mesh) to 44 s (4 atoms, 512 k-points, light settings) on 4 vCPUs (AMD EPYC), summing to 2.3 min.", "RPBE relaxation, 5 runs (2 atoms, spin-polarised): from 5 s (8×8×8 k-mesh, 3 steps) to 35 s (16×16×16 k-mesh, 3 steps) on 4 vCPUs (AMD EPYC), summing to 82 s.", "RPBE relaxation, 2 runs (spin-polarised, 4 steps): 22 s (4 atoms, 1,372 k-points) and 61 s (8 atoms, 1,024 k-points) on 16 vCPUs (Intel Xeon).", "RPBE single point with band energies, 2 runs (2 atoms, 16×16×16 k-mesh, spin-polarised): 17 s (bands at 5 k-points) and 30 s (bands at 108 k-points) on 4 vCPUs (AMD EPYC).", "Together these used 40 vCPU-minutes."]}}